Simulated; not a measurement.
{"formula": "Nb2PdS5", "space_group": "C2/m", "property": "Seebeck coefficient against doping and temperature", "of": {"carriers": "electrons"}, "method": {"name": "Boltzmann equation at a constant relaxation time, on r²SCAN's bands with spin–orbit coupling", "program": "The DFT code and BoltzTraP2 26.3.1", "known_error": "In our tests on six undoped semimetals at 300 K, it had the wrong sign in four, and missed the measured coefficients by 9 to 177 μV/K. Our only test on a doped crystal whose bands overlap by over 0.1 eV in r²SCAN was Cu₃SbSe₄, which is really a semiconductor, and there it missed measured coefficients by up to 340 μV/K. Our checks add no k-points between the lines that a note describes, so a value can occasionally be off by several times what they show, above all where many bands cross near an edge, as in a supercell."}, "notes": ["Each mass is that of one parabolic band with as many electrons and the same conductivity or Seebeck coefficient. Those are of the electrons alone, and count the undoped crystal's own among them.", "The values without an axis are for grains of all orientations side by side. In so low a symmetry the axes are the conductivity's principal ones, which are found anew at each doping and temperature.", "While one sign of carrier conducts, the coefficient depends on how the relaxation time changes with energy, and not on its length. The second set of values has scattering in proportion to the density of states, which in doped crystals missed measurements by more, nearly always falling short, and sometimes had the wrong sign. Among undoped semimetals it had the measured sign in CoSi, NbP, NbAs and TaAs, but on r²SCAN's bands not in Fe₂VAl.", "Doping only moves the Fermi level in the static crystal's bands, which is crude at 10²¹ per cm³. Phonon drag and polarons are left out, and whether the crystal can be so doped or so heated isn't calculated."], "caution": "Some of these results are doubtful; see the notes after them.", "structure": {"cell": {"a": 12.414, "b": 3.305, "c": 15.937, "beta": 109.68}, "sites": [["Pd", "2a", 0, 0, 0], ["Pd", "2c", 0, 0, 0.5], ["Nb", "4i", 0.141, 0, 0.3745], ["Nb", "4i", 0.4345, 0, 0.8185], ["S", "4i", 0.0853, 0, 0.8896], ["S", "4i", 0.1693, 0, 0.1222], ["S", "4i", 0.2582, 0, 0.688], ["S", "4i", 0.3555, 0, 0.4986], ["S", "4i", 0.4873, 0, 0.3045]], "relaxed_in": "r²SCAN", "starting_structure": "a calculated one from the Materials Project"}, "values": {"net_doping_per_cm3": [1e+18, 1e+19, 1e+20, 1e+21], "seebeck_coefficient_microvolt_per_K": {"300 K": [9, 8, 5, -27], "600 K": [-9, -9, -13, -38], "900 K": [-19, -19, -22, -42]}, "seebeck_coefficient_with_scattering_by_density_of_states_microvolt_per_K": {"300 K": [-87, -87, -83, 0], "600 K": [-57, -57, -55, -20], "900 K": [-47, -47, -46, -28]}, "seebeck_coefficient_by_axis_microvolt_per_K": {"best conducting": {"300 K": [-13, -13, -15, -29], "600 K": [-38, -38, -39, -44], "900 K": [-49, -49, -50, -48]}, "second": {"300 K": [32, 32, 28, -29], "600 K": [17, 17, 12, -39], "900 K": [2, 1, -3, -45]}, "third": {"300 K": [15, 14, 6, 3], "600 K": [21, 21, 18, 15], "900 K": [46, 46, 44, 35]}}, "conductivity_over_relaxation_time_1e18_per_ohm_m_s": {"300 K": [20, 20, 20, 27], "600 K": [23, 23, 23, 28], "900 K": [26, 26, 27, 31]}, "conductivity_over_relaxation_time_by_axis_1e18_per_ohm_m_s": {"best conducting": {"300 K": [29, 29, 30, 44], "600 K": [34, 34, 34, 46], "900 K": [37, 37, 38, 47]}, "second": {"300 K": [27, 27, 26, 30], "600 K": [31, 31, 30, 34], "900 K": [36, 36, 36, 40]}, "third": {"300 K": [4.1, 4.1, 4.1, 5.7], "600 K": [5.1, 5.1, 5.1, 5.0], "900 K": [5.5, 5.5, 5.5, 4.9]}}, "undoped_seebeck_coefficient_microvolt_per_K": {"300 K": 9, "600 K": -9, "900 K": -19}, "undoped_seebeck_coefficient_with_scattering_by_density_of_states_microvolt_per_K": {"300 K": -87, "600 K": -57, "900 K": -47}, "undoped_seebeck_coefficient_by_axis_microvolt_per_K": {"best conducting": {"300 K": -13, "600 K": -38, "900 K": -49}, "second": {"300 K": 32, "600 K": 17, "900 K": 2}, "third": {"300 K": 15, "600 K": 21, "900 K": 46}}, "undoped_conductivity_over_relaxation_time_1e18_per_ohm_m_s": {"300 K": 20, "600 K": 23, "900 K": 26}, "undoped_conductivity_over_relaxation_time_by_axis_1e18_per_ohm_m_s": {"best conducting": {"300 K": 29, "600 K": 33, "900 K": 37}, "second": {"300 K": 27, "600 K": 31, "900 K": 36}, "third": {"300 K": 4.1, "600 K": 5.1, "900 K": 5.5}}, "undoped_carriers_of_each_sign_per_cm3": {"300 K": 5e+20, "600 K": 6.3e+20, "900 K": 7.9e+20}, "fermi_level_above_the_conduction_band_bottom_eV": {"300 K": [0.31, 0.31, 0.31, 0.42], "600 K": [0.33, 0.33, 0.33, 0.43], "900 K": [0.34, 0.34, 0.35, 0.43]}, "conductivity_mass_in_electron_masses": {"300 K": [0.9, 0.9, 0.91, 1.1], "600 K": [0.98, 0.98, 0.99, 1.2], "900 K": [1.1, 1.1, 1.1, 1.3]}, "seebeck_mass_in_electron_masses": {"300 K": [0.76, 0.76, 0.78, 0.96], "600 K": [0.81, 0.81, 0.82, 0.94], "900 K": [0.86, 0.86, 0.86, 0.93]}, "highest_power_factor_over_relaxation_time_1e10_W_per_m_K2_s": {"300 K": 1.9, "600 K": 4.2, "900 K": 5.5}, "doping_at_that_power_factor_per_cm3": {"300 K": 1e+21, "600 K": 1e+21, "900 K": 1e+21}, "seebeck_coefficient_at_that_power_factor_microvolt_per_K": {"300 K": -27, "600 K": -38, "900 K": -42}, "overlap_of_these_bands_eV": 0.32}, "ground_state": {"method": "r²SCAN", "program": "dft", "energy_above_hull_meV_per_atom": 2, "magnetic_order": "none"}, "notes_on_the_results": {"notes": ["The undoped crystal's own electrons and holes change the coefficient by 10 μV/K or more up to 10²⁰ per cm³ at 300 K, up to 10²¹ at 600 K and up to 10²¹ at 900 K, and the second set's often at heavier doping and lower temperature too. Those values, of which some even have their sign reversed, hang on the overlap, and on giving electrons and holes the same relaxation time. r²SCAN can close a real gap.", "The bands have an overlap of 0.32 eV, against an overlap of 0.34 eV without spin–orbit coupling. A narrow gap or an overlap can change much with the method, and these results with it.", "The sums count the calculated bands' states within 1.2 eV of the band edges, with BoltzTraP2's limit on the Fermi function's argument (fd._FD_XMAX) set to 60. For the second set, our script finds the mean squared velocity at each energy in bins of 0.005 meV, on up to eight randomly shifted k-meshes.", "BoltzTraP2 interpolated the bands from 3,790 k-points that symmetry leaves distinct, and misses further points near the edges by about 1 meV. The crystal's lattice planes lie up to 15.0 Å apart, so each k-point near a band edge was put on a line of 16 across the zone, at right angles to those planes. As a check, the sums were repeated with lines of half as many, and with a Fourier series that is smoother from one line to the next, and on a coarser mesh of the interpolated bands, each time with other random shifts. That changes the given tables of Seebeck coefficients and conductivities by 1% or less, with a coefficient's size taken as at least 86 μV/K and at most 500.", "If the real crystal has a gap, even HSE06 may leave it too narrow or closed, since the structure was relaxed without one, which can move the bonds that set it.", "The undoped values hang on the overlap, and the coefficient above all on the assumption that electrons and holes have the same relaxation time. At 300 K the two sets disagree even in its sign, so the bands alone don't settle it.", "The highest power factor is sought among the dopings of 10¹⁷ to 10²¹ per cm³ that give the coefficient the carriers' own sign, and leave the Fermi level within 0.5 eV of the overlap. At 300, 600 and 900 K it is still rising at one of those limits. At 300, 600 and 900 K its coefficient is under 100 μV/K in size, so the carriers' own conduction of heat would leave a poor thermoelectric."]}, "run_times": {"this_property": ["r²SCAN+SOC single point with band energies, 17 runs (16 atoms, 216 k-points): from 5.2 min (bands at 43 k-points) to 20 min (bands at 249 k-points) on 16 vCPUs, summing to 3.1 h.", "BoltzTraP2, band interpolation and Boltzmann transport, 2 runs (16 atoms, 12 bands, 3,790 irreducible k-points): 3.4 to 3.8 min each on 16 vCPUs.", "BoltzTraP2, band interpolation and Boltzmann transport, 2 runs (16 atoms, 12 bands): 27 s (1,902 irreducible k-points) and 2.4 min (3,790 irreducible k-points) on 4 vCPUs (Intel Xeon).", "Together these used 52 vCPU-hours."]}}